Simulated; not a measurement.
{"formula": "Zn2AlO2N", "space_group": "Cmc2_1", "property": "point defect", "of": {"defect": "C on O's site"}, "method": {"name": "HSE06 supercell at one k-point, with the atoms held where r²SCAN left them after a search in PBEsol, and corrected for its size", "program": "VASP 6.6.1, with our DFT code for the band gap and the permittivities, and pydefect 0.10.1 for the correction", "known_error": "Only two deep acceptors' levels were checked, which were 0.06 and 0.13 eV deeper than measured."}, "notes": ["Charges from +4 to −2 were calculated, in a supercell of 72 atoms whose images lie 9.5 Å apart. There, at one mean-value k-point, away from Γ, VASP relaxed 27 defect structures with PBEsol, and then, with r²SCAN, the best at each charge that the defect held. A relaxation stops, often at its first step in the second functional, once it is predicted to gain under 4 meV more in the first or 8 meV in the second, and that gain is counted. One that runs out of steps may have up to 50 meV left. The size correction (after Kumagai and Oba) uses a static permittivity of 8.0 to 10.1 by axis.", "The remaining notes are on the crystal's structure and ground state.", "The gap of an oxide of Zn, Cd, In or tetravalent Sn in r²SCAN is often half the real one."], "caution": "Some of these results are doubtful; see the notes after them.", "structure": {"cell": {"a": 9.463, "b": 5.531, "c": 5.169}, "sites": [["Zn", "8b", 0.1594, 0.1751, 0], ["Al", "4a", 0, 0.3406, 0.4963], ["O", "8b", 0.1551, 0.1761, 0.6045], ["N", "4a", 0, 0.3548, 0.1405]], "relaxed_in": "r²SCAN", "starting_structure": "a calculated one from the Alexandria database"}, "values": {"host_band_gap_eV": 3.31, "stable_charges": [4, 3, 0, -1, -2], "further_charges_may_be_stable": true, "transition_levels": [{"charges": "+4/+3", "above_valence_band_eV": 1.12, "below_conduction_band_eV": 2.2}, {"charges": "+3/0", "above_valence_band_eV": 1.5, "below_conduction_band_eV": 1.81}, {"charges": "0/-1", "above_valence_band_eV": 2.15, "below_conduction_band_eV": 1.16}, {"charges": "-1/-2", "above_valence_band_eV": 3.07, "below_conduction_band_eV": 0.24}]}, "ground_state": {"method": "r²SCAN", "program": "our DFT code", "energy_above_hull_meV_per_atom": 10, "magnetic_order": "none"}, "notes_on_the_results": {"notes": ["VASP then ran HSE06 on eight of the defect's structures and on the perfect cell, with the atoms held. Those are the states that were stable in r²SCAN or might become so, and the hybrid hasn't tested any other charge. The valence-band top is the perfect cell's highest level, moved by r²SCAN's step from its k-point to the true top, and the gap of 3.3 eV is HSE06's by our DFT code.", "As the Fermi level rises through the gap, the defect's charge goes from +4 to +3, then 0, then −1, then −2. (+4/+3) lies 1.12 eV above the valence-band top and 2.20 eV below the conduction-band bottom. (+3/0) lies 1.50 eV above the valence-band top and 1.81 eV below the conduction-band bottom. It takes more than one electron at once (negative U), and there the charge +2 lies 0.10 eV higher and +1 lies 0.31 eV higher. (0/−1) lies 2.15 eV above the valence-band top and 1.16 eV below the conduction-band bottom. (−1/−2) lies 3.07 eV above the valence-band top and 0.24 eV below the conduction-band bottom.", "Counting from the valence-band top, the study from r²SCAN's energies, in the same gap, has (+4/+3) at 1.09 eV; (+3/0) at 1.41 eV; (0/−1) at 2.26 eV; (−1/−2) at 3.20 eV.", "At a charge of −2, it has 1 Al at 1.87 Å and 3 Zn at 1.90 to 1.95 Å, where O had 1 Al at 1.81 Å and 3 Zn at 2.01 to 2.04 Å. At a charge of −1, with one unpaired electron and 46% of the atoms' spin on one C, it has 3 Zn at 1.94 Å and 1 Al at 1.94 Å, where O had 1 Al at 1.81 Å and 3 Zn at 2.01 to 2.04 Å. At a charge of 0, with two unpaired electrons and 48% of the atoms' spin on one C, it has 3 Zn at 1.98 to 2.02 Å and 1 Al at 2.01 Å, where O had 1 Al at 1.81 Å and 3 Zn at 2.01 to 2.04 Å. At a charge of +3, with one unpaired electron and 60% of the atoms' spin on one C and one N, it has 1 N at 1.27 Å, where O had 1 Al at 1.81 Å and 3 Zn at 2.01 to 2.04 Å (of which 3 Zn are now 2.26 to 3.86 Å away and 1 Al is now 2.03 Å away), and lies 1.5 Å off the site, and one Al atom has moved 1.0 Å off its site. At a charge of +4, it has 1 N at 1.19 Å, where O had 1 Al at 1.81 Å and 3 Zn at 2.01 to 2.04 Å (of which 3 Zn are now 3.09 to 4.10 Å away and 1 Al is now 2.06 Å away), and lies 1.8 Å off the site, and one Al atom has moved 1.1 Å off its site.", "At a charge of +4, HSE06 leaves a force of 0.7 eV/Å, net of any in the perfect cell, on an atom, so that state might gain up to some tenths of an eV by relaxing.", "That near the conduction-band bottom, and at so high a charge, (−1/−2) may not lie in the gap at all, given the error of the correction for the cell's size.", "No charge more positive than +4 was calculated, though it may reach one, so a level may be missing. Each charge's spin was chosen at a k-point that splits degenerate levels, and in PBEsol unless another came close there, so a higher one may be the true one. Only the nearest neighbours are listed, so longer bonds may be left out.", "HSE06 often makes so wide a gap too narrow, by a few tenths of an eV or, in the widest, by over 2 eV, so levels may lie further from one edge or both than is given, and one just inside the true gap may be missed."]}, "run_times": {"this_property": ["Our DFT code, r²SCAN single point (12 atoms, 72 k-points): 8 s on 4 vCPUs (AMD EPYC).", "Our DFT code, HSE06 single point with band energies (12 atoms, 105 k-points, bands at 4 k-points): 80 s on 16 vCPUs (AMD EPYC).", "Our DFT code, r²SCAN single point with band energies (12 atoms, 126 k-points, bands at 4 k-points): 25 s on 4 vCPUs (Intel Xeon Platinum 8259CL).", "Our DFT code, r²SCAN DFPT Γ-point phonons, permittivity and Born charges with their ground state (12 atoms, 120 k-points, further k-points of its own for the field's response): 38 s on 16 vCPUs (AMD EPYC).", "pydefect, finite-size charge corrections, 42 runs: 2 to 3 s each on 4 vCPUs, summing to 86 s.", "Its runs, timed or not, include those on the perfect crystal, and the semilocal search for the defect's structures."]}}